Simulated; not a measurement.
{"formula": "Ag2InAlSe4", "space_group": "I-4", "property": "point defect", "of": {"defect": "Cr on In's site"}, "method": {"name": "r²SCAN+rVV10 supercell at one k-point, searched from several starting structures in PBEsol, corrected for its size, and set against HSE06's band edges", "program": "VASP 6.6.1, with our DFT code for the band edges and the permittivity, and pydefect 0.10.1 for the correction", "known_error": "Twenty-nine levels of Ti to Cu, nearly all in tetrahedral semiconductors, were 0.2 eV from measured ones on average, but both in gaps of over 3.5 eV were 0.8 too high; formation energies were 0.5 eV off for Schottky and Frenkel pairs, nearly all in halides, and a like calculation of neutral oxygen vacancies was 0.8 eV off."}, "notes": ["Charges from +3 to −3 were calculated, in a supercell of 48 atoms whose images lie 11.1 Å apart. There, at one mean-value k-point, away from Γ, VASP relaxed 33 defect structures with PBEsol, and then, with r²SCAN+rVV10, the best at each charge that the defect held. A relaxation stops, often at its first step in the second functional, once it is predicted to gain under 4 meV more in the first or 8 meV in the second, and that gain is counted. One that runs out of steps may have up to 50 meV left. The size correction (after Kumagai and Oba) uses a static permittivity of 9.6 to 9.7 by axis.", "Where Cr has a partly filled d or f shell, its levels are less sure, since r²SCAN misplaces such a shell.", "Only the nearest neighbours are listed, so longer bonds may be left out.", "The remaining notes are on the crystal's structure and ground state.", "r²SCAN+rVV10 puts Cu's and Ag's filled d levels too high, so such a compound's gap is typically 0.6 to 1.1 eV too narrow, and can close."], "caution": "Some of these results are doubtful; see the notes after them.", "values": {"host_band_gap_eV": 1.61, "stable_charges": [1, 0, -1], "transition_levels": [{"charges": "+1/0", "above_valence_band_eV": 0.49, "below_conduction_band_eV": 1.11}, {"charges": "0/-1", "above_valence_band_eV": 1.29, "below_conduction_band_eV": 0.32}], "formation_energy_with_fermi_level_at_valence_band_top_eV": {"+1": 0.82, "0": 1.31, "-1": 2.6, "-2": 4.99}, "formation_energy_with_fermi_level_in_mid_gap_eV": 1.31, "growth_for_these_energies": {"favours_the_defect": "most", "chemical_potentials_from_elements_at_0_K_eV": {"Cr": -1.63, "In": -1.25}, "in_equilibrium_with": ["solid AgAlSe₂ from the Materials Project", "solid Ag₂Se from the Materials Project", "solid AgInCr₄Se₈ from the Materials Project"]}, "unpaired_electrons": {"+1": 2, "0": 3, "-1": 4}, "capture_of_a_carrier": {"charge_before": 1, "captures": "electron", "zero_phonon_line_eV": 1.11, "relaxation_energy_eV": 0.24, "mean_phonon_energy_meV": 25, "huang_rhys_factor": 9.8, "classical_barrier_to_nonradiative_capture_eV": 0.8, "emission_peak_if_radiative_eV": 0.87, "emission_width_at_300_K_eV": 0.27}}, "structure": {"cell": {"a": 6.051, "c": 11.316}, "sites": [["Ag", "2a", 0, 0, 0], ["Ag", "2c", 0, 0.5, 0.25], ["In", "2b", 0, 0, 0.5], ["Al", "2d", 0, 0.5, 0.75], ["Se", "8g", 0.2292, 0.2652, 0.632]], "relaxed_in": "r²SCAN+rVV10", "starting_structure": "a calculated one from the Materials Project"}, "ground_state": {"method": "r²SCAN+rVV10", "program": "our DFT code", "energy_above_hull_meV_per_atom": 1, "magnetic_order": "none"}, "notes_on_the_results": {"notes": ["Aligned by the mean electrostatic potential, HSE06's valence-band top lies 0.38 eV below r²SCAN+rVV10's, and its conduction-band bottom 0.21 eV above r²SCAN+rVV10's, whose gap is 1.01 eV with the supercell's settings. Unless it is said below, a deep level stays put while those edges move, so its depth changes by that edge's shift.", "At a charge of +1, with two unpaired electrons and 77% of the atoms' spin on one Cr, it has 4 Se at 2.39 Å, where In had 4 Se at 2.59 Å. At a charge of 0, with three unpaired electrons and 88% of the atoms' spin on one Cr, it has 4 Se at 2.45 Å, where In had 4 Se at 2.59 Å. At a charge of −1, with four unpaired electrons and 95% of the atoms' spin on one Cr, it has 4 Se at 2.49 to 2.54 Å, where In had 4 Se at 2.59 Å.", "At a charge of +1 the defect can capture an electron from the conduction-band bottom, which frees 1.11 eV. The atoms then move, by 3.6 amu^½ Å in mass-weighted distance, and give 0.24 eV to phonons, so the emission peaks at 0.87 eV. Of that relaxation, 0.06 eV is the correction for the cell's size, mostly for the ions' polarisation beyond it. The motion and its forces are only those within the cell. By the forces that set off that motion, the phonons' mean energy is 25 meV, and so the Huang–Rhys factor is 9.8. That makes the band 0.18 eV wide at half its height in the cold, and 0.27 eV at 300 K. The two states' parabolas cross 0.80 eV up, which is the classical barrier to capture without light. Any error in HSE06's gap passes into these energies. Stiff modes rule the phonons' mean energy, so the Huang–Rhys factor is a lower bound. This isn't the light of a transition within Cr's own d or f shells, which wasn't calculated. In our tests in GaN, this method's emission peaks were 0.15 to 0.9 eV too low.", "With the Fermi level at the valence-band top, the formation energy is 2.27 eV at a charge of +3. By these runs that charge is never stable, and in a larger cell the defect may not keep it."]}, "run_times": {"this_property": ["Our DFT code, r²SCAN single point, 2 runs (8 atoms): 12 s (200 k-points) and 14 s (4×4×4 k-mesh) on 4 vCPUs.", "Our DFT code, r²SCAN single point with band energies, 3 runs (8 atoms): from 7 s (5×5×5 k-mesh, bands at 4 k-points) to 13 s (4×4×4 k-mesh, bands at 3 k-points) on 4 vCPUs, summing to 31 s.", "Our DFT code, HSE06 single point with band energies (8 atoms, 75 k-points, bands at 2 k-points): 43 s on 16 vCPUs (AMD EPYC).", "Our DFT code, r²SCAN DFPT Γ-point phonons, permittivity and Born charges with their ground state (8 atoms, 5×5×5 k-mesh, 8×8×8 k-mesh for the density and further k-points of its own for the field's response): 3.4 min on 4 vCPUs (AMD EPYC).", "pydefect, finite-size charge corrections, 36 runs: 2 to 3 s each on 4 vCPUs, summing to 80 s.", "Its runs, timed or not, include those on the perfect crystal, and any on an element, but not those behind its hull of competing phases."]}}